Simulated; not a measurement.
{"formula": "Ca8RhAg2", "space_group": "C2/m", "property": "plasma frequency and Fermi velocity", "method": {"name": "r²SCAN", "program": "The DFT code and BoltzTraP2 26.3.1", "known_error": "In our tests on 28 metals, its plasma frequencies missed the measured ones by 13% in the median and were mostly too high, most of all in the magnets Fe and FeSn, at 1.7 and 2.6 times the measured."}, "notes": ["BoltzTraP2 interpolated the bands from 4016 irreducible k-points. The sums over the Fermi surface are at 300 K, without spin–orbit coupling. The plasma frequency is Drude's, unscreened. All electrons are taken to have one mean free path λ, which isn't calculated. Correlations that make electrons heavier are left out."], "structure": {"cell": {"a": 18.645, "b": 5.275, "c": 7.174, "beta": 107.44}, "sites": [["Ca", "4i", 0.0887, 0, 0.4159], ["Ca", "4i", 0.1557, 0, 0.9604], ["Ca", "4i", 0.2926, 0, 0.6906], ["Ca", "4i", 0.471, 0, 0.1953], ["Rh", "2a", 0, 0, 0], ["Ag", "4i", 0.3156, 0, 0.2869]], "relaxed_in": "r²SCAN", "starting_structure": "a calculated one from the Alexandria database"}, "values": {"plasma_frequency_eV": 3.14, "rms_fermi_velocity_1e5_m_per_s": 3.74, "resistivity_times_mean_free_path_1e-16_ohm_m2": 20.4, "lowest_plasma_frequency_eV": 2.81, "highest_plasma_frequency_eV": 3.3, "resistivity_times_mean_free_path_along_best_axis_1e-16_ohm_m2": 18.6, "resistivity_times_mean_free_path_along_worst_axis_1e-16_ohm_m2": 24.6}, "ground_state": {"method": "r²SCAN", "program": "dft", "energy_above_hull_meV_per_atom": 61, "magnetic_order": "none"}, "notes_on_the_results": {"notes": ["The plasma frequency is 3.30 eV along b, 3.28 at 17° from the normal to the ab plane and 2.81 at 17° from a, with a root mean square of 3.14. On their own k-mesh, these sums have 0.83 states per eV and atom at the Fermi level.", "The resistivity times λ is 18.6 × 10⁻¹⁶ Ω m² along b, 19.0 at 8° from the normal to the ab plane and 24.6 at 8° from a, with a harmonic mean of 20.4."]}, "run_times": {"this_property": ["r²SCAN single point with band energies, 11 runs (11 atoms, 144 k-points): from 23 s (bands at 176 k-points) to 52 s (bands at 70 k-points) on 16 vCPUs, summing to 7.0 min.", "BoltzTraP2, band interpolation and Boltzmann transport, 4 runs (11 atoms): from 3 s (7 bands, 70 irreducible k-points) to 9 s (8 bands, 1,352 irreducible k-points) on 4 vCPUs (AMD EPYC), summing to 19 s.", "BoltzTraP2, band interpolation and Boltzmann transport (11 atoms, 8 bands, 4,016 irreducible k-points): 42 s on 32 vCPUs (Intel Xeon).", "Together these used 2.3 vCPU-hours."]}}